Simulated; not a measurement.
{"material": "amorphous SiO₂/largely crystalline HfO₂ with an oxide layer of 75% Mg and 25% La", "family": "dipole layers between amorphous silica and largely crystalline hafnia", "design": {"dopant": "La", "codopant": "Mg", "share": 75}, "added_cations_1e14_per_cm2": {"La": 1.81, "Mg": 5.44}, "method": "Learned potentials made this structure. NEP89 quenched the two films, and PET-MAD relaxed them, and then, with every mass set to 25 u, melted the middle of the stack at 5000 K, held it at 3200 K for 4.5 ps, cooled it to 1400 K in 9 ps and then to 100 K, and relaxed it. r²SCAN at 500 eV (PAW, Γ point, dipole correction) then relaxed it for up to 12 steps, towards 0.12 eV/Å. Atoms tagged 0 stayed where the potentials put them, and those tagged 2 moved as one body. The undoped stacks' and crystalline oxides' values were calculated beforehand in the DFT code, with the same PAW files. A threshold shift is the vacuum step of a blank, which is the same stack with a layer of HfO₂, less this stack's.", "check_against_measurements": "This method missed its check: for six elements, differences between mean shifts were 0.32 V off, where 0.25 was allowed and predicting no change gives 0.44. That supports a large change's direction, and not its size. The other quantities are unchecked.", "limits": "There is no silicon channel, gate metal or fixed charge, and the layer was put at the interface by hand. The potentials have no explicit long-range electrostatics. PET-MAD's energies favour large dipoles more than r²SCAN's do, so it probably exaggerates differences between layers. The slab's free faces can set its gap. The melt's height is fixed by an assumed volume for each oxide, which the added thickness mostly repeats.", "note": "This is one small glass. Its step scatters from glass to glass by 0.6 to 1.2 V, depending on the layer, so only the mean of many is a prediction. A state's shares are as the DFT code divides it among the atoms, and another division would give other shares.", "zero_of_the_shifts": "The blank only adds HfO₂ to HfO₂, which should shift nothing, yet its vacuum step lies 0.26 ± 0.05 V from that of the stack with no layer, for an unknown cause. So the zero of these shifts is unsure by about that much, and those from the blank were mostly more negative than the measured ones.", "threshold_shift_of_all_cells_V": {"mean": -0.414, "standard_error": 0.083, "cells": 127, "mean_from_the_stack_with_no_layer": -0.152}, "r2SCAN": {"vacuum_step_hafnia_less_silica_eV": -1.623, "slab_gap_eV": 3.987, "highest_filled_state_shares": {"Si": 0.01, "O": 0.94, "Hf": 0.04, "Mg": 0.01, "La": 0.0}, "lowest_empty_state_shares": {"Si": 0.0, "O": 0.39, "Hf": 0.57, "Mg": 0.0, "La": 0.04}, "threshold_shift_V": -0.29, "largest_force_left_eV_per_angstrom": 0.091, "dopants": {"La": {"effective_coordination_number": 5.59, "oxygen_bond_angstrom": 2.423, "share_of_its_oxygens_on_Si": 0.73, "share_of_its_oxygens_on_Hf": 0.45}, "Mg": {"effective_coordination_number": 4.18, "oxygen_bond_angstrom": 1.996, "share_of_its_oxygens_on_Si": 0.59, "share_of_its_oxygens_on_Hf": 0.55}}, "Si_O_Si_bridges": 39, "oxygens_on_one_Si": 18, "O_O_bonds": 0}, "structure_from_the_learned_potentials": {"cell_angstrom": [10.5, 10.5, 28.0], "elements": "Si Si O O O O Si Si O Si Si Si O O Si O O O O O Si Si Si O Si Si O O Si Si O Si O O O O O Si Si O O O O O O O O O O O Si O Si O O O Si O O O Si O O O O O O O O Si Si O O O O O O O O Hf Hf O Hf Hf O O Hf O O Hf Hf O O O Hf O O O O O O O Hf O O Hf Hf Hf Hf O O Hf Hf O O O Hf Hf O O O O O O Hf O O Hf Hf O O O O Hf O O Hf O O O Hf O Hf O O Mg O Mg O O O La Mg Mg La O O Mg Mg O O", "tags": "01010001011101111101010101100000111011110001101110110101101000011001101012222211222222211221121212121111111222211221222111212212121221111122111111111111111111111", "positions_angstrom": [[0.085, 1.847, 6.093], [1.14, 8.245, 9.154], [5.733, 1.923, 8.756], [1.414, 0.922, 12.27], [9.48, 2.924, 5.462], [9.494, 8.159, 6.033], [8.336, 3.964, 6.089], [0.066, 0.17, 12.949], [6.788, 7.422, 5.803], [2.712, 4.232, 10.799], [6.92, 1.568, 9.853], [7.58, 3.134, 12.434], [6.843, 3.628, 5.514], [3.557, 5.598, 10.865], [4.53, 6.92, 10.995], [3.768, 8.55, 14.75], [5.992, 6.645, 11.425], [9.175, 3.58, 12.078], [8.656, 5.58, 5.984], [7.305, 9.22, 12.703], [0.212, 9.227, 6.384], [2.57, 1.899, 12.926], [4.4, 2.756, 8.361], [9.356, 6.765, 13.064], [8.275, 7.118, 6.465], [8.902, 7.135, 9.545], [0.764, 9.232, 13.295], [4.267, 8.167, 5.022], [3.259, 9.254, 5.772], [3.869, 7.798, 8.14], [1.657, 8.867, 5.661], [5.261, 3.991, 5.775], [8.587, 4.645, 17.291], [10.481, 7.112, 9.335], [1.849, 6.813, 13.944], [4.216, 2.88, 5.15], [1.55, 9.067, 10.424], [9.445, 4.217, 15.95], [7.379, 8.684, 14.245], [3.392, 3.378, 9.543], [1.594, 2.156, 5.544], [10.28, 0.24, 5.897], [2.362, 7.375, 8.568], [4.564, 7.835, 9.625], [10.185, 0.937, 14.32], [8.092, 7.309, 8.085], [8.371, 1.578, 9.148], [2.958, 3.223, 12.075], [8.839, 5.747, 10.544], [3.715, 9.208, 7.342], [9.948, 4.511, 10.94], [9.364, 0.04, 11.85], [5.203, 6.975, 5.701], [4.098, 5.871, 14.455], [8.313, 3.641, 7.669], [0.117, 8.704, 18.796], [8.039, 9.687, 11.352], [0.012, 2.103, 7.695], [8.407, 8.379, 10.467], [4.516, 6.73, 7.141], [3.172, 1.799, 5.821], [5.078, 5.465, 5.075], [3.427, 1.845, 7.432], [1.102, 4.687, 11.127], [10.044, 3.619, 9.631], [3.462, 0.288, 5.265], [4.916, 3.97, 7.387], [6.88, 2.682, 11.027], [6.936, 0.095, 10.552], [9.313, 2.744, 8.563], [3.439, 7.247, 13.872], [0.502, 9.185, 8.003], [0.335, 8.075, 16.336], [4.394, 4.311, 21.166], [1.917, 2.555, 22.923], [4.726, 6.06, 22.977], [9.976, 2.553, 22.978], [1.918, 6.058, 22.924], [0.567, 2.648, 19.08], [9.588, 9.336, 17.211], [3.283, 9.557, 21.45], [7.166, 9.559, 22.922], [5.871, 7.806, 22.552], [0.62, 4.303, 22.553], [4.394, 0.808, 21.166], [1.866, 7.808, 20.965], [0.619, 7.804, 22.552], [6.291, 9.687, 14.991], [8.156, 2.573, 19.241], [0.622, 0.804, 22.553], [8.534, 9.556, 21.45], [8.286, 7.776, 17.355], [3.297, 7.724, 17.375], [9.646, 0.805, 21.165], [4.329, 2.51, 17.141], [7.116, 7.804, 20.965], [3.702, 7.756, 12.281], [1.917, 9.556, 22.923], [3.867, 0.899, 13.083], [7.168, 6.059, 22.925], [8.21, 0.827, 17.024], [2.756, 9.648, 19.249], [7.173, 4.432, 18.852], [3.139, 2.596, 19.302], [0.3, 0.528, 17.447], [1.81, 7.798, 18.826], [1.757, 4.223, 18.905], [3.283, 6.06, 21.45], [5.869, 0.806, 22.553], [4.725, 9.556, 22.977], [7.164, 2.556, 22.922], [5.387, 1.066, 14.372], [10.451, 7.604, 14.344], [9.977, 6.054, 22.975], [1.866, 4.307, 20.967], [6.924, 7.15, 14.222], [8.533, 2.554, 21.451], [8.534, 6.055, 21.45], [4.723, 2.56, 22.978], [8.206, 9.552, 19.308], [2.542, 1.601, 17.051], [4.665, 0.559, 16.197], [9.644, 4.302, 21.166], [3.061, 4.402, 17.182], [3.284, 2.559, 21.45], [7.116, 0.806, 20.966], [6.907, 4.49, 12.938], [5.868, 4.308, 22.554], [1.819, 0.956, 18.816], [7.114, 4.308, 20.967], [8.331, 6.057, 19.349], [1.866, 0.809, 20.965], [9.645, 7.806, 21.163], [6.968, 7.829, 18.796], [5.823, 6.099, 19.218], [3.097, 5.994, 19.377], [7.046, 0.688, 18.745], [5.746, 7.229, 16.869], [4.395, 7.808, 21.164], [9.976, 9.554, 22.977], [4.747, 8.986, 16.476], [0.787, 5.908, 18.434], [4.409, 5.985, 17.824], [5.849, 9.511, 18.235], [5.685, 4.358, 17.372], [7.61, 6.322, 12.331], [2.068, 2.437, 14.356], [9.61, 2.129, 17.928], [5.034, 2.851, 15.196], [10.26, 5.536, 15.47], [8.356, 3.506, 15.037], [6.353, 5.101, 15.066], [9.592, 6.392, 17.734], [8.483, 1.532, 15.036], [2.031, 4.675, 15.009], [5.617, 1.99, 18.495], [0.068, 3.121, 16.374], [1.04, 1.472, 15.763], [2.362, 9.325, 12.049], [7.187, 1.824, 13.475], [8.841, 8.989, 14.916]]}, "structure_after_r2SCAN": {"cell_angstrom": [10.5, 10.5, 28.0], "elements": "Si Si O O O O Si Si O Si Si Si O O Si O O O O O Si Si Si O Si Si O O Si Si O Si O O O O O Si Si O O O O O O O O O O O Si O Si O O O Si O O O Si O O O O O O O O Si Si O O O O O O O O Hf Hf O Hf Hf O O Hf O O Hf Hf O O O Hf O O O O O O O Hf O O Hf Hf Hf Hf O O Hf Hf O O O Hf Hf O O O O O O Hf O O Hf Hf O O O O Hf O O Hf O O O Hf O Hf O O Mg O Mg O O O La Mg Mg La O O Mg Mg O O", "tags": "01010001011101111101010101100000111011110001101110110101101000011001101012222211222222211221121212121111111222211221222111212212121221111122111111111111111111111", "positions_angstrom": [[0.085, 1.847, 6.093], [1.162, 8.271, 9.156], [5.733, 1.923, 8.756], [1.448, 1.121, 12.1], [9.48, 2.924, 5.462], [9.494, 8.159, 6.033], [8.336, 3.964, 6.089], [0.13, 0.334, 12.805], [6.788, 7.422, 5.803], [2.755, 4.359, 10.731], [6.944, 1.61, 9.817], [7.646, 3.258, 12.333], [6.843, 3.628, 5.514], [3.609, 5.714, 10.813], [4.601, 7.025, 10.949], [3.849, 8.808, 14.606], [6.065, 6.758, 11.361], [9.25, 3.672, 12.041], [8.656, 5.58, 5.984], [7.371, 9.311, 12.621], [0.212, 9.227, 6.384], [2.626, 2.034, 12.798], [4.4, 2.756, 8.361], [9.472, 6.958, 12.909], [8.275, 7.118, 6.465], [8.926, 7.182, 9.516], [0.87, 9.432, 13.187], [4.267, 8.167, 5.022], [3.259, 9.254, 5.772], [3.869, 7.798, 8.14], [1.657, 8.867, 5.661], [5.261, 3.991, 5.775], [8.645, 4.87, 17.064], [10.508, 7.14, 9.349], [1.953, 7.012, 13.841], [4.216, 2.88, 5.15], [1.598, 9.116, 10.397], [9.548, 4.417, 15.759], [7.471, 8.836, 14.169], [3.408, 3.43, 9.522], [1.594, 2.156, 5.544], [10.28, 0.24, 5.897], [2.362, 7.375, 8.568], [4.601, 7.928, 9.582], [10.243, 1.116, 14.167], [8.092, 7.309, 8.085], [8.392, 1.553, 9.112], [3.02, 3.416, 12.052], [8.846, 5.789, 10.488], [3.715, 9.208, 7.342], [9.989, 4.588, 10.873], [9.415, 0.15, 11.73], [5.203, 6.975, 5.701], [4.195, 6.101, 14.413], [8.313, 3.641, 7.669], [0.193, 8.91, 18.643], [8.09, 9.778, 11.271], [0.012, 2.103, 7.695], [8.45, 8.459, 10.402], [4.516, 6.73, 7.141], [3.172, 1.799, 5.821], [5.078, 5.465, 5.075], [3.427, 1.845, 7.432], [1.141, 4.793, 11.036], [10.058, 3.639, 9.606], [3.462, 0.288, 5.265], [4.916, 3.97, 7.387], [6.96, 2.785, 10.927], [6.924, 0.152, 10.53], [9.313, 2.744, 8.563], [3.533, 7.46, 13.796], [0.502, 9.185, 8.003], [0.454, 8.292, 16.205], [4.489, 4.531, 20.957], [2.012, 2.776, 22.714], [4.821, 6.281, 22.768], [10.071, 2.774, 22.769], [2.013, 6.278, 22.715], [0.655, 2.86, 18.913], [9.671, 9.54, 17.056], [3.378, 9.778, 21.241], [7.261, 9.779, 22.713], [5.966, 8.027, 22.343], [0.715, 4.523, 22.344], [4.489, 1.029, 20.957], [1.961, 8.028, 20.756], [0.714, 8.024, 22.343], [6.388, 9.855, 14.896], [8.253, 2.798, 19.045], [0.717, 1.024, 22.344], [8.629, 9.777, 21.241], [8.374, 7.974, 17.16], [3.374, 7.92, 17.181], [9.741, 1.025, 20.956], [4.403, 2.699, 16.969], [7.212, 8.024, 20.756], [3.804, 7.902, 12.2], [2.012, 9.776, 22.714], [3.917, 1.019, 12.91], [7.263, 6.28, 22.716], [8.296, 1.039, 16.843], [2.853, 9.858, 19.032], [7.256, 4.646, 18.653], [3.237, 2.817, 19.088], [0.367, 0.734, 17.295], [1.879, 8.002, 18.612], [1.837, 4.428, 18.698], [3.378, 6.28, 21.242], [5.964, 1.027, 22.344], [4.82, 9.777, 22.768], [7.259, 2.776, 22.713], [5.437, 1.21, 14.216], [10.55, 7.788, 14.209], [10.072, 6.275, 22.766], [1.961, 4.527, 20.758], [7.058, 7.29, 14.164], [8.628, 2.774, 21.242], [8.629, 6.275, 21.241], [4.818, 2.78, 22.769], [8.31, 9.766, 19.091], [2.618, 1.787, 16.872], [4.753, 0.76, 16.054], [9.739, 4.523, 20.957], [3.131, 4.6, 16.965], [3.379, 2.779, 21.241], [7.211, 1.026, 20.757], [6.969, 4.623, 12.794], [5.964, 4.528, 22.345], [1.9, 1.159, 18.626], [7.209, 4.529, 20.758], [8.421, 6.265, 19.144], [1.961, 1.029, 20.756], [9.74, 8.026, 20.954], [7.048, 8.034, 18.592], [5.904, 6.297, 19.029], [3.184, 6.198, 19.17], [7.135, 0.901, 18.559], [5.842, 7.471, 16.744], [4.49, 8.029, 20.955], [10.071, 9.775, 22.768], [4.819, 9.203, 16.367], [0.868, 6.11, 18.243], [4.49, 6.192, 17.626], [5.928, 9.735, 18.104], [5.753, 4.545, 17.196], [7.701, 6.478, 12.246], [2.156, 2.533, 14.244], [9.704, 2.345, 17.752], [5.086, 3.013, 14.996], [10.371, 5.734, 15.282], [8.473, 3.68, 14.846], [6.432, 5.22, 14.914], [9.677, 6.594, 17.542], [8.549, 1.699, 14.893], [2.14, 4.809, 14.778], [5.713, 2.195, 18.305], [0.175, 3.338, 16.213], [1.099, 1.631, 15.614], [2.484, 9.503, 11.954], [7.242, 1.956, 13.362], [8.946, 9.174, 14.782]]}, "run_times": ["melt and quench of 2 cells with the learned potential PET-MAD, 64 runs (161 atoms): 1,964 to 5,217 s each on 4 vCPUs (AMD EPYC, Intel Xeon).", "r²SCAN relaxation, 127 runs (161 atoms): 102 to 968 s each on 16 vCPUs (AMD EPYC, Intel Xeon).", "HSE06 single point, 4 runs (161 atoms): 380 to 702 s each on 16 vCPUs (AMD EPYC, Intel Xeon)."]}